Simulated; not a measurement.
{"formula": "ZnAu2O4", "space_group": "I4_1/amd", "property": "relaxed structure and formation energy", "method": {"name": "r²SCAN", "program": "our DFT code", "known_error": "On oxides and halides in our tests, it missed measured formation enthalpies by 0.07 eV per atom and volumes by 1% on average. Its competing phases and elements may have used any of our builds. Put on one zero, their energies agreed within 0.13 meV per atom in nine of ten, but about one magnetic run in fifty ended in another state."}, "notes": ["A learned potential took the relaxation's first steps, and DFT finished it. No distortion of lower symmetry was looked for, except any that an order of spins or orbitals brings, so the crystal may be unstable against one.", "The values with spin–orbit coupling rest on a further run, with no atom moved. All the others leave it out. In our tests on six compounds, our DFT code and VASP differed by 0.01 eV per atom on average in the coupling's effect on the formation energy.", "The hull is built from a list of measured and predicted phases of these elements, in the same method. Most of those were relaxed by a learned potential and then loosely by DFT, which in a few left the potential's cell as it was.", "In our tests the cohesive energies of 22 transition metals missed by 0.4 eV per atom on average, and a compound carries its elements' errors in proportion.", "The formation energy is relative to hcp Zn, fcc Au and O₂ molecules.", "The gap of an oxide of Zn, Cd, In or tetravalent Sn in r²SCAN is often half the real one."], "structure": {"origin_choice": 2, "cell": {"a": 5.85, "c": 11.588}, "sites": [["Zn", "4a", 0, 0.75, 0.125], ["Au", "8d", 0, 0, 0.5], ["O", "16h", 0, 0.0238, 0.221]], "relaxed_in": "r²SCAN", "before_relaxation": {"source": "a guess, made by putting other elements into another crystal's structure, and relaxing or resizing it with learned potentials", "space_group": "I4_1/amd", "origin_choice": 2, "cell": {"a": 5.874, "c": 11.33}, "sites": [["Zn", "4a", 0, 0.75, 0.125], ["Au", "8d", 0, 0, 0.5], ["O", "16h", 0, 0.0227, 0.2241]]}}, "values": {"formation_energy_eV_per_atom": -0.518, "energy_above_hull_meV_per_atom": 91, "cohesive_energy_eV_per_atom": 3.33, "band_gap_eV": 1.14, "gap_is_direct": false, "least_direct_gap_eV": 1.76, "density_g_per_cm3": 8.76, "volume_Å3_per_atom": 14.16, "magnetic_order": "none", "formation_energy_with_spin_orbit_eV_per_atom": -0.546, "band_gap_with_spin_orbit_eV": 1.16, "least_direct_gap_with_spin_orbit_eV": 1.73, "dimensions_of_bonding": 3, "is_polar": false, "nearest_neighbours_Å": {"Zn–O": 1.95, "Au–O": 2.0}, "neighbours": {"Zn": "4 O at 1.95 Å [ZnO₄ tetrahedron]", "Au": "4 O at 2.00 Å [AuO₄ square, angles 83 to 97°]", "O": "1 Zn at 1.95 Å and 2 Au at 2.00 Å"}, "shortest_distances_of_other_pairs_Å": {"Au–Au": 2.92, "Zn–Au": 3.58}, "lowest_mixture_of_other_formulas": [{"formula": "Au2O3", "space_group": "Fdd2", "share_of_atoms": 0.714, "formation_energy_eV_per_atom": -0.144, "structure_is_from": "the Materials Project"}, {"formula": "ZnO", "space_group": "P6_3mc", "share_of_atoms": 0.286, "formation_energy_eV_per_atom": -1.636, "structure_is_from": "the Materials Project"}], "energy_above_that_mixture_meV_per_atom": 52}, "notes_on_the_results": {"notes": ["Through its 4 O, Zn shares corners with 8 Au. Through its 4 O, Au shares edges with 2 Au, and corners with 4 Zn.", "The crystal lies 91 meV per atom above another structure of this formula, one from our own calculations in space group C2/m. That structure has a formation energy of −0.609 eV per atom and 12.4 Å³ per atom, and is listed with 14 atoms in its primitive cell. On its own mesh of k-points, that structure's gap is 1.2 eV in r²SCAN.", "The relaxed crystal is itself among the listed phases, one built by analogy with a form of Cu₂ZnO₄.", "No moments survive from a start with parallel spins.", "The band gap is indirect, from Γ to a point near k = (0.4, 0.4, 0). The least direct gap lies at a point near k = (0.43, 0.29, 0.2). Here k is in the reciprocal axes of the conventional cell."]}, "run_times": {"relaxation_and_ground_state": ["The learned potential PET-MAD, first guess at the structure, which DFT may not use (14 atoms): 10 s on 4 vCPUs (AMD EPYC).", "Our DFT code, r²SCAN single point, 3 runs (14 atoms): from 5 s (32 k-points) to 14 s (75 k-points, spin-polarised) on 4 vCPUs (AMD EPYC), summing to 31 s.", "Our DFT code, r²SCAN relaxation (14 atoms, 75 k-points, 7 steps): 15 s on 4 vCPUs (AMD EPYC).", "Our DFT code, r²SCAN single point with band energies, 2 runs (14 atoms, 75 k-points): 15 s (bands at 50 k-points) and 15 s (bands at 31 k-points) on 4 vCPUs (AMD EPYC).", "Our DFT code, r²SCAN+SOC single point with band energies (14 atoms, 32 k-points, bands at 12 k-points): 10 s on 16 vCPUs (AMD EPYC).", "Together these used 8.4 vCPU-minutes."]}}